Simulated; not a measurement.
{"formula": "Sc4Co2PtZn", "space_group": "R-3m", "property": "magnetocrystalline anisotropy and orbital moments", "method": {"name": "r²SCAN with spin–orbit coupling, in the projected form, by second variation, summed by tetrahedra", "program": "dft", "known_error": "On 20 ferromagnetic metals in our tests, given their measured structures and orders, it had the measured easy direction for 16 and the anisotropy constant within a factor of two for 10, but another order can reverse its sign. r²SCAN has no unique form for spins that can tilt. On 60 random magnets with small cells, in the DFT code but with smearing, older PAW data and coarser k-meshes, the spin–orbit part in its multicollinear form, which we trust less, differed from the projected form's by a median of 21%, and had the other sign for 6. In the projected form, second variation came within 10% of self-consistent runs for 56 of the 58 of those that had both."}, "notes": ["The anisotropy is for 0 K, and includes the dipolar energy. We haven't tested the orbital moments against measurements.", "An element's sites are numbered as they come in the structure.", "The remaining notes are on the crystal's structure and ground state.", "r²SCAN puts the magnetic metals Cr, Fe and Co too low in energy beside many of their compounds, so one that has been made can seem unstable, most of all where that element is among its competing phases.", "r²SCAN can give a metal moments that are too large, or that the real one lacks, and can choose the wrong order."], "caution": "Some of these results are doubtful; see the notes after them.", "values": {"anisotropy_constant_MJ_per_m3": 0.21, "anisotropy_energy_meV_per_magnetic_atom": 0.089, "easy_axis": "[0.50 1 0.03]", "hard_axis": "[1 2 −2]", "direction_is_clear_of_the_k_point_error": true, "orbital_moments_μB": {"spins along [0.50 1 0.03]": {"Sc1": -0.018, "Co": 0.055, "Pt": 0.014}, "spins along a": {"Sc1": -0.003, "Co": 0.055, "Pt": 0.002}}}, "structure": {"cell": {"a": 4.567, "c": 22.469}, "sites": [["Sc", "6c", 0, 0, 0.1241], ["Sc", "6c", 0, 0, 0.3745], ["Co", "6c", 0, 0, 0.2494], ["Pt", "3a", 0, 0, 0], ["Zn", "3b", 0, 0, 0.5]], "relaxed_in": "r²SCAN", "starting_structure": "a calculated one from the Alexandria database"}, "ground_state": {"method": "r²SCAN", "program": "dft", "energy_above_hull_meV_per_atom": 21, "magnetic_order": "antiferromagnetic"}, "notes_on_the_results": {"notes": ["In the calculated order, spins are opposed in 5/9 of the Co–Co pairs at 4.56 Å and in 2/3 at 4.60 Å. The real crystal's pattern can be another.", "Spin–orbit coupling is added to the collinear state by second variation. In r²SCAN the spin moments within atomic spheres are Sc1 ±0.08, Co ±1.52, Pt ±0.05 μB.", "The easiest direction is [0.50 1 0.03]. Spins along a cost 0.089 meV per magnetic atom more, and along [1 2 −2], the hardest, 0.598. The barrier between the first two is K = 0.210 MJ/m³, to within about 0.064 from the k-points and how they are summed. The order has less symmetry than the crystal, and this is for the domain whose spins are reversed by the shortest step along [110] and kept by that along a.", "In meV per magnetic atom, the energy along a less that along [0.50 1 0.03] is made of +0.044 from spin–orbit coupling in second variation with smearing, +0.047 from removing the smearing and −0.002 from the dipolar fields between the atoms (without a sample's shape). Half the change in each element's spin–orbit energy is Sc −0.061, Co +0.048, Pt +0.136, Zn +0.050. That splits what two elements cause together equally between them, and would add up to the first part if second order were exact. Here the shares add up to +0.173, which is far from it, so they are at best a rough guide to which element causes the anisotropy.", "Orbital moments are means over a site's atoms, projected on orthogonalised (Löwdin) atomic orbitals, in second variation, and positive where parallel to the atom's spin.", "The elements' parts add up to far more than the first part, as second order isn't enough, so second variation may be far off a self-consistent result.", "The dipolar part is summed over the spin density of the run without spin–orbit coupling. It leaves out each atom's field on itself, taking an atom to be all the points that lie nearest to it.", "In its projected form, r²SCAN sees the spin density only along the direction that is being tested, so a tilt of the spins away from that direction has no exchange field.", "By the DFT code's own check, second variation's spin–orbit part may be off even in sign, through terms of higher order in the coupling or too coarse a k-mesh.", "The finest k-mesh has 1,024 points. The directions' energies are summed on it by tetrahedra, which have no smearing but converge more slowly with the k-mesh. The density, the spin and orbital moments and the elements' shares have a Gaussian smearing of 0.1 eV. The PAW data and the cutoff, of 627 eV, are the defaults of the DFT code."]}, "run_times": {"this_property": ["r²SCAN single point (16 atoms, 128 k-points, spin-polarised): 45 s on 8 vCPUs (Intel Xeon).", "NumPy and SciPy, dipolar sum over the spin density: 8 s on 8 vCPUs (Intel Xeon).", "r²SCAN single point with force-theorem magnetic anisotropy, continued from the converged state, 2 runs (16 atoms, 128 k-points, spin-polarised): 2.6 min and 10 min (1,024-point k-mesh for the non-self-consistent bands) on 8 vCPUs (Intel Xeon).", "Together these used 1.8 vCPU-hours."]}}